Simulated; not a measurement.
{"formula": "La2Ir3ZnAs4", "space_group": "P-4m2", "property": "relaxed structure and formation energy", "method": {"name": "r²SCAN", "program": "dft", "known_error": "On compounds other than oxides and halides in our tests, it missed measured formation enthalpies by 0.06 eV per atom and volumes by 1.6% on average. Its competing phases and elements may have used any of our builds. Put on one zero, their energies agreed within 0.13 meV per atom in nine of ten, but about one magnetic run in fifty ended in another state."}, "notes": ["A learned potential took the relaxation's first steps, and DFT finished it. No distortion of lower symmetry was looked for, except any that an order of spins or orbitals brings, so the crystal may be unstable against one.", "The values with spin–orbit coupling rest on a further run, with no atom moved. All the others leave it out.", "The hull is built from a list of measured and predicted phases of these elements, in the same method. Most of those were relaxed by a learned potential and then loosely by DFT, which in a few left the potential's cell as it was.", "In our tests the cohesive energies of 22 transition metals missed by 0.4 eV per atom on average, and a compound carries its elements' errors in proportion.", "The states at the Fermi level are averaged over about 0.1 eV.", "A label such as Ir1 counts that element's sites, in the structure's order.", "Our list of phases has no other structure of this formula, so none was compared."], "values": {"formation_energy_eV_per_atom": -0.853, "energy_above_hull_meV_per_atom": 97, "cohesive_energy_eV_per_atom": 5.07, "band_gap_eV": 0.0, "states_at_fermi_level_per_eV_per_atom": 0.38, "unenhanced_sommerfeld_coefficient_mJ_per_K2_per_mol_of_atoms": 0.9, "density_g_per_cm3": 10.62, "volume_Å3_per_atom": 19.06, "magnetic_order": "none", "formation_energy_with_spin_orbit_eV_per_atom": -0.845, "band_gap_with_spin_orbit_eV": 0.0, "states_at_fermi_level_with_spin_orbit_per_eV_per_atom": 0.38, "dimensions_of_bonding": 3, "is_polar": false, "nearest_neighbours_Å": {"Ir–As": 2.46, "Zn–As": 2.58, "La–As": 3.27}, "neighbours": {"La": "8 As (4 at 3.27 and 4 at 3.32 Å), 7 Ir (2 at 3.35, 4 at 3.36 and 1 at 3.54 Å) and 2 Zn at 3.35 Å [1 more As at 3.89 Å]", "Ir1": "4 As at 2.58 Å, 4 Zn at 3.10 Å and 4 La at 3.35 Å [IrAs₄ tetrahedron, angles 106 to 117°]", "Ir2": "5 As (4 at 2.46 and 1 at 2.48 Å) and 5 La (4 at 3.36 and 1 at 3.54 Å) [distorted IrAs₅ square pyramid]", "Zn": "4 As at 2.58 Å, 4 Ir at 3.10 Å and 4 La at 3.35 Å [ZnAs₄ tetrahedron, angles 106 to 117°]", "As1 and As2": "4 Ir at 2.46 Å and 4 La at 3.27 Å", "As3": "3 Ir (1 at 2.48 and 2 at 2.58 Å), 2 Zn at 2.58 Å and 4 La at 3.32 Å"}, "shortest_distances_of_other_pairs_Å": {"Ir–Ir": 3.83}, "lowest_mixture_of_other_formulas": [{"formula": "LaAs", "space_group": "Fm-3m", "share_of_atoms": 0.4, "formation_energy_eV_per_atom": -1.838, "structure_is_from": "the Materials Project"}, {"formula": "IrAs2", "space_group": "P2_1/c", "share_of_atoms": 0.3, "formation_energy_eV_per_atom": -0.555, "structure_is_from": "the Materials Project"}, {"formula": "Ir3Zn", "space_group": "Imm2", "share_of_atoms": 0.2, "formation_energy_eV_per_atom": -0.122, "structure_is_from": "OQMD"}, {"formula": "IrZn", "space_group": "C2/m", "share_of_atoms": 0.1, "formation_energy_eV_per_atom": -0.24, "structure_is_from": "OQMD"}], "energy_above_that_mixture_meV_per_atom": 97}, "structure": {"cell": {"a": 4.385, "c": 9.915}, "sites": [["La", "2g", 0, 0.5, 0.2559], ["Ir", "1a", 0, 0, 0], ["Ir", "2g", 0, 0.5, 0.6132], ["Zn", "1b", 0.5, 0.5, 0], ["As", "1c", 0.5, 0.5, 0.5], ["As", "1d", 0, 0, 0.5], ["As", "2g", 0, 0.5, 0.8632]], "relaxed_in": "r²SCAN", "before_relaxation": {"source": "a calculated one from the Alexandria database", "space_group": "P-4m2", "cell": {"a": 4.425, "c": 9.928}, "sites": [["La", "2g", 0, 0.5, 0.2566], ["Ir", "1a", 0, 0, 0], ["Ir", "2g", 0, 0.5, 0.6141], ["Zn", "1b", 0.5, 0.5, 0], ["As", "1c", 0.5, 0.5, 0.5], ["As", "1d", 0, 0, 0.5], ["As", "2g", 0, 0.5, 0.8638]]}}, "notes_on_the_results": {"notes": ["Through its 8 As, La shares faces with 4 La and 5 Ir, edges with 4 La, 2 Ir and 2 Zn, and corners with 4 La, 8 Ir and 4 Zn. Through its 4 As, Ir1 shares edges with 4 La and 4 Zn, and corners with 8 La and 8 Ir (Ir–As–Ir 117 to 122°). Through its 5 As, Ir2 shares faces with 5 La, edges with 4 Ir, and corners with 4 La, 6 Ir (Ir–As–Ir 122 to 126°) and 2 Zn. Through its 4 As, Zn shares edges with 4 La and 4 Ir, and corners with 8 La, 4 Ir and 4 Zn (Zn–As–Zn 117°).", "The formation energy is relative to double hcp La, fcc Ir, hcp Zn and black As (not its usual form).", "No lower state came from starting with parallel or opposed spins."]}, "run_times": {"relaxation_and_ground_state": ["The learned potential PET-MAD, first guess at the structure, which DFT may not use (10 atoms): 15 s on 4 vCPUs (AMD EPYC).", "r²SCAN single point, 9 runs (10 atoms): from 12 s (196 k-points, light settings) to 33 s (486 k-points) on 4 vCPUs (AMD EPYC), summing to 3.0 min.", "r²SCAN single point, 3 runs (20 atoms, spin-polarised, light settings): from 18 s (98 k-points) to 32 s (128 k-points) on 16 vCPUs (AMD EPYC), summing to 70 s.", "r²SCAN relaxation (10 atoms, 196 k-points, 5 steps): 26 s on 4 vCPUs (AMD EPYC).", "r²SCAN relaxation (10 atoms, 486 k-points, 4 steps): 16 s on 16 vCPUs (AMD EPYC).", "r²SCAN single point with band energies (10 atoms, 256 k-points, bands at 126 k-points): 16 s on 16 vCPUs (AMD EPYC).", "r²SCAN single point with density of states (10 atoms, 147 k-points, 1,176-point k-mesh for the density of states): 33 s on 4 vCPUs (AMD EPYC).", "r²SCAN+SOC single point with density of states (10 atoms, 147 k-points, 1,176-point k-mesh for the density of states): 42 s on 16 vCPUs (AMD EPYC).", "Together these used 55 vCPU-minutes."]}}